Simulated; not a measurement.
{"material": "amorphous Zn₀.₆Ti₀.₄O₁.₀₂N₀.₂₅ on 4H-SiC", "family": "amorphous insulators on GaN and silicon carbide", "design": {"channel": "4H-SiC", "host": "Zn", "guest": "Ti", "share": 0.4, "nitrogen": 0.2}, "what": "one cell of amorphous Zn₀.₆Ti₀.₄O₁.₀₂N₀.₂₅", "formula": "Ti22Zn33N14O56", "method": "Quenched from the melt with the learned potential PET-MAD, which also gave the vibrations, and relaxed with its cell in r²SCAN (our DFT code). The gap with vibrations is from one snapshot, so its difference from the gap at rest is noisy. A gap is at Γ. It passes over one filled level for every 20 anions, and up to as many empty ones that are spread over fewer than ten atoms. The optical permittivity is from r²SCAN in VASP.", "check_against_measurements": {"summary": "Barriers for holes were compared with 18 photoemission values from three groups, mostly of simple oxides on GaN. A change of insulator within one group's values was 0.63 eV off, against 1.03 eV for predicting no change, but among the metal oxides alone it was hardly better than predicting no change. Barriers for electrons failed the same check (1.6 eV off, no better than no change), and oxynitrides, the interface's own dipole and the other properties are unchecked.", "properties": {"barrier for holes": {"bar": "missed, with an error in a change of 0.63 eV, where 0.5 was allowed and predicting no change gives 1.03", "least_change_taken_as_resolved": "0.65 eV"}}, "failed": {"barrier for electrons": "an error in a change of 1.63 eV, against a bar of 0.50 and 1.60 for predicting no change"}}, "known_limit": "Against 12 measured cases on GaN and SiC, ten of this method's conduction edges were within about 0.8 eV, as often high as low. MgO's was about 3 eV too low, and that of an oxide of Al and Ti 1.5 eV too high. So a change in the barrier for electrons between insulators was no better than predicting none.", "caveats": ["By our own rule, a cell is partly crystallised if its cations' strongest Bragg peak is over half a perfect crystal's. Glassy ones have 0.15 to 0.4 of it, and some lie between.", "The hybrid's gaps of these glasses can miss those of real films by about 2 eV either way. Silica's is 9.9 eV against a measured 8.9 (Afanas'ev and Stesmans, 2000), and MgO's barriers on GaN are 2.3 eV for holes and 0.1 for electrons, against a measured 1.2 and 2.8 (Supardan and colleagues, 2019)."], "quench_ps": 15.3, "partly_crystallised": false, "density_g_cm3": 4.495, "optical_permittivity_zz": 4.766, "gap_ev": {"r2scan": 2.842, "hse06": 3.942, "dielectric_dependent_pbe0": 4.329, "dielectric_dependent_pbe0_with_vibrations": 3.996}, "cations": {"Ti": {"anions_around": 4.727, "median_bond_angstrom": 1.894}, "Zn": {"anions_around": 3.818, "median_bond_angstrom": 1.989}}, "largest_force_left_ev_angstrom": 0.047, "structure_from_learned_potential": {"lattice_angstrom": [[11.628, 0.0, 0.0], [0.0, 11.628, 0.0], [0.0, 0.0, 11.628]], "sites_fractional": [["Ti", 0.3594, 0.6429, 0.9515], ["O", 0.3961, 0.2753, 0.6846], ["O", 0.6113, 0.969, 0.1567], ["O", 0.4475, 0.6925, 0.0805], ["Ti", 0.355, 0.0318, 0.3196], ["N", 0.9825, 0.5911, 0.3815], ["O", 0.067, 0.583, 0.6628], ["Ti", 0.0832, 0.4997, 0.9974], ["Zn", 0.443, 0.3265, 0.2694], ["Zn", 0.7046, 0.4171, 0.2214], ["Zn", 0.6317, 0.6457, 0.0724], ["O", 0.9114, 0.0704, 0.4947], ["O", 0.8504, 0.9589, 0.1169], ["Ti", 0.6191, 0.0909, 0.4676], ["N", 0.6831, 0.9527, 0.5277], ["Zn", 0.4718, 0.8529, 0.1544], ["O", 0.6443, 0.6587, 0.5062], ["N", 0.8149, 0.4863, 0.623], ["O", 0.4251, 0.9718, 0.0072], ["O", 0.9194, 0.8115, 0.5766], ["N", 0.8523, 0.3775, 0.1439], ["Zn", 0.3572, 0.6442, 0.4906], ["O", 0.345, 0.4311, 0.184], ["Zn", 0.3201, 0.8696, 0.5908], ["O", 0.5529, 0.178, 0.03], ["Ti", 0.9235, 0.8378, 0.7316], ["O", 0.9523, 0.251, 0.6643], ["O", 0.1667, 0.2941, 0.5545], ["Zn", 0.9647, 0.4221, 0.2715], ["O", 0.0597, 0.5161, 0.1495], ["Ti", 0.3926, 0.1266, 0.0381], ["Zn", 0.9174, 0.2252, 0.1245], ["O", 0.3923, 0.1532, 0.1946], ["Ti", 0.2368, 0.9249, 0.0722], ["Ti", 0.2075, 0.276, 0.4129], ["O", 0.5117, 0.0344, 0.3542], ["Zn", 0.4323, 0.0766, 0.7024], ["Ti", 0.3846, 0.3551, 0.8238], ["O", 0.1198, 0.3672, 0.3194], ["O", 0.4491, 0.5857, 0.3695], ["Zn", 0.1329, 0.7518, 0.8903], ["Zn", 0.8665, 0.505, 0.4631], ["Zn", 0.3952, 0.3972, 0.5532], ["O", 0.4884, 0.7345, 0.8582], ["O", 0.2714, 0.804, 0.9707], ["Ti", 0.2225, 0.8095, 0.3406], ["O", 0.2408, 0.5545, 0.0067], ["Ti", 0.8239, 0.4104, 0.9835], ["O", 0.7227, 0.1089, 0.3376], ["Zn", 0.1225, 0.2892, 0.7106], ["O", 0.5985, 0.2955, 0.2584], ["O", 0.5717, 0.408, 0.5816], ["N", 0.5908, 0.1204, 0.7568], ["O", 0.2644, 0.6637, 0.8066], ["Zn", 0.4405, 0.649, 0.7132], ["O", 0.0868, 0.8972, 0.0952], ["Zn", 0.069, 0.6523, 0.5079], ["O", 0.2188, 0.4063, 0.7877], ["Ti", 0.5659, 0.2502, 0.6534], ["O", 0.1056, 0.0237, 0.5915], ["O", 0.9503, 0.4542, 0.8939], ["O", 0.8435, 0.7135, 0.7985], ["Ti", 0.8427, 0.9197, 0.4855], ["O", 0.7219, 0.0473, 0.9337], ["Ti", 0.5995, 0.6308, 0.3421], ["N", 0.3532, 0.2587, 0.9398], ["Zn", 0.1186, 0.0035, 0.4307], ["Ti", 0.964, 0.8817, 0.2009], ["O", 0.0681, 0.8585, 0.7831], ["O", 0.3053, 0.93, 0.4358], ["Zn", 0.8532, 0.6936, 0.3368], ["O", 0.7633, 0.2813, 0.9116], ["N", 0.3355, 0.9536, 0.7322], ["O", 0.5825, 0.7734, 0.2822], ["O", 0.5605, 0.3302, 0.8167], ["N", 0.3183, 0.9071, 0.2173], ["O", 0.1266, 0.3447, 0.0097], ["N", 0.7066, 0.7801, 0.9913], ["O", 0.9549, 0.1454, 0.2653], ["O", 0.9693, 0.1453, 0.9988], ["O", 0.8724, 0.3292, 0.4132], ["Zn", 0.6803, 0.9102, 0.301], ["Zn", 0.7048, 0.0091, 0.7062], ["N", 0.8744, 0.9991, 0.7386], ["Zn", 0.0542, 0.6582, 0.2396], ["Zn", 0.1207, 0.1866, 0.9537], ["Zn", 0.1799, 0.9936, 0.7479], ["O", 0.4324, 0.5063, 0.8931], ["O", 0.3551, 0.3308, 0.4099], ["O", 0.2302, 0.0759, 0.0226], ["Zn", 0.4134, 0.5822, 0.202], ["Zn", 0.864, 0.6855, 0.9887], ["O", 0.7475, 0.5545, 0.3404], ["O", 0.4925, 0.1441, 0.5503], ["O", 0.6557, 0.8475, 0.7385], ["O", 0.0251, 0.6497, 0.954], ["O", 0.6996, 0.2104, 0.5583], ["Zn", 0.2884, 0.3734, 0.0423], ["O", 0.215, 0.7376, 0.4942], ["Zn", 0.605, 0.4791, 0.8776], ["Zn", 0.8249, 0.3209, 0.5912], ["Ti", 0.8633, 0.1758, 0.3781], ["Ti", 0.6627, 0.7344, 0.8365], ["O", 0.6176, 0.5956, 0.7437], ["N", 0.0797, 0.8751, 0.3287], ["Zn", 0.4017, 0.882, 0.8647], ["N", 0.7265, 0.5381, 0.9731], ["Ti", 0.9847, 0.0992, 0.6588], ["O", 0.2246, 0.663, 0.2652], ["Ti", 0.6636, 0.5339, 0.6046], ["Ti", 0.7184, 0.9363, 0.044], ["Zn", 0.5978, 0.8141, 0.5672], ["Ti", 0.2145, 0.5466, 0.712], ["N", 0.3423, 0.5376, 0.6196], ["O", 0.9254, 0.735, 0.16], ["O", 0.4462, 0.761, 0.5857], ["O", 0.0992, 0.1365, 0.7868], ["O", 0.2212, 0.1224, 0.3629], ["Ti", 0.6355, 0.1917, 0.8994], ["N", 0.8346, 0.8602, 0.3414], ["Zn", 0.9185, 0.5465, 0.747], ["O", 0.5885, 0.5473, 0.1965], ["Zn", 0.8851, 0.0763, 0.8884], ["Zn", 0.592, 0.14, 0.2046], ["Zn", 0.2038, 0.4906, 0.2515]]}, "structure_after_r2scan": {"lattice_angstrom": [[11.856, -0.258, -0.337], [-0.258, 11.436, -0.332], [-0.337, -0.332, 11.748]], "sites_fractional": [["Ti", 0.3605, 0.6468, 0.9458], ["O", 0.4048, 0.2729, 0.6848], ["O", 0.6036, 0.967, 0.171], ["O", 0.4325, 0.7043, 0.082], ["Ti", 0.3475, 0.0423, 0.3138], ["N", 0.9805, 0.5852, 0.3709], ["O", 0.0858, 0.5627, 0.6343], ["Ti", 0.0905, 0.4776, 0.985], ["Zn", 0.4389, 0.3357, 0.2743], ["Zn", 0.7097, 0.4154, 0.2364], ["Zn", 0.667, 0.6476, 0.0825], ["O", 0.894, 0.0793, 0.5084], ["O", 0.8421, 0.9609, 0.1344], ["Ti", 0.6167, 0.0955, 0.4688], ["N", 0.6768, 0.9572, 0.5231], ["Zn", 0.4581, 0.8709, 0.1328], ["O", 0.6418, 0.6492, 0.5248], ["N", 0.8268, 0.4968, 0.6316], ["O", 0.4261, 0.9761, 0.0005], ["O", 0.8793, 0.8092, 0.597], ["N", 0.8495, 0.3601, 0.1649], ["Zn", 0.3633, 0.6351, 0.4761], ["O", 0.3477, 0.4368, 0.1805], ["Zn", 0.3192, 0.8662, 0.5762], ["O", 0.5544, 0.1793, 0.0459], ["Ti", 0.9049, 0.8545, 0.7488], ["O", 0.9631, 0.2602, 0.6728], ["O", 0.1668, 0.2893, 0.5444], ["Zn", 0.9698, 0.4284, 0.275], ["O", 0.0596, 0.5159, 0.1291], ["Ti", 0.392, 0.1295, 0.0373], ["Zn", 0.923, 0.2087, 0.1443], ["O", 0.3835, 0.1619, 0.1914], ["Ti", 0.2189, 0.9253, 0.0634], ["Ti", 0.2044, 0.2786, 0.4034], ["O", 0.5023, 0.0564, 0.351], ["Zn", 0.4204, 0.0818, 0.6956], ["Ti", 0.3973, 0.3553, 0.826], ["O", 0.1254, 0.3779, 0.3129], ["O", 0.4542, 0.5736, 0.3607], ["Zn", 0.1319, 0.7383, 0.8601], ["Zn", 0.8707, 0.5054, 0.4703], ["Zn", 0.4087, 0.3889, 0.5565], ["O", 0.4753, 0.7429, 0.8521], ["O", 0.258, 0.8071, 0.9611], ["Ti", 0.224, 0.8119, 0.3251], ["O", 0.2438, 0.5533, 0.9901], ["Ti", 0.8309, 0.3939, 0.006], ["O", 0.7193, 0.1134, 0.343], ["Zn", 0.1395, 0.2787, 0.7008], ["O", 0.5925, 0.3078, 0.2751], ["O", 0.579, 0.4088, 0.6007], ["N", 0.5816, 0.1165, 0.765], ["O", 0.265, 0.6609, 0.7937], ["Zn", 0.4364, 0.6627, 0.7034], ["O", 0.0699, 0.9042, 0.079], ["Zn", 0.0952, 0.6322, 0.4865], ["O", 0.2364, 0.4004, 0.7808], ["Ti", 0.5733, 0.2481, 0.6673], ["O", 0.0825, 0.0144, 0.5825], ["O", 0.9533, 0.4093, 0.9232], ["O", 0.8274, 0.7566, 0.8396], ["Ti", 0.8338, 0.9202, 0.4975], ["O", 0.7087, 0.0444, 0.9442], ["Ti", 0.6036, 0.6267, 0.3553], ["N", 0.3684, 0.2557, 0.934], ["Zn", 0.1159, 0.002, 0.4257], ["Ti", 0.9639, 0.8776, 0.1857], ["O", 0.0558, 0.8601, 0.7827], ["O", 0.3047, 0.9375, 0.4263], ["Zn", 0.8588, 0.6943, 0.3523], ["O", 0.7647, 0.2634, 0.9203], ["N", 0.3236, 0.9537, 0.7208], ["O", 0.5906, 0.7741, 0.327], ["O", 0.5699, 0.3335, 0.8294], ["N", 0.3098, 0.9128, 0.2059], ["O", 0.1474, 0.3346, 0.003], ["N", 0.671, 0.7899, 0.0035], ["O", 0.9634, 0.1422, 0.2865], ["O", 0.9693, 0.1429, 0.0087], ["O", 0.8742, 0.3287, 0.4338], ["Zn", 0.6886, 0.9092, 0.3033], ["Zn", 0.6969, 0.0158, 0.7048], ["N", 0.866, 0.0181, 0.7454], ["Zn", 0.0437, 0.658, 0.2321], ["Zn", 0.1126, 0.1727, 0.9505], ["Zn", 0.1693, 0.9823, 0.73], ["O", 0.4435, 0.5112, 0.9002], ["O", 0.354, 0.3243, 0.4096], ["O", 0.2299, 0.0725, 0.0107], ["Zn", 0.4335, 0.5846, 0.19], ["Zn", 0.8787, 0.6564, 0.9663], ["O", 0.7485, 0.5533, 0.3572], ["O", 0.4977, 0.1398, 0.5554], ["O", 0.6453, 0.8556, 0.736], ["O", 0.023, 0.6117, 0.8829], ["O", 0.6998, 0.2145, 0.5788], ["Zn", 0.3058, 0.3763, 0.0317], ["O", 0.2273, 0.733, 0.4761], ["Zn", 0.6172, 0.4904, 0.8907], ["Zn", 0.8321, 0.3248, 0.6031], ["Ti", 0.8645, 0.1755, 0.3868], ["Ti", 0.649, 0.7553, 0.8433], ["O", 0.6295, 0.6023, 0.7641], ["N", 0.0808, 0.8673, 0.3126], ["Zn", 0.3863, 0.888, 0.8547], ["N", 0.7525, 0.5338, 0.9885], ["Ti", 0.9796, 0.1044, 0.6646], ["O", 0.2164, 0.6644, 0.2515], ["Ti", 0.6736, 0.5385, 0.6253], ["Ti", 0.7056, 0.9429, 0.0574], ["Zn", 0.5958, 0.8153, 0.5596], ["Ti", 0.227, 0.5334, 0.6966], ["N", 0.35, 0.5352, 0.6079], ["O", 0.926, 0.7277, 0.1316], ["O", 0.446, 0.7644, 0.5759], ["O", 0.1052, 0.1344, 0.7817], ["O", 0.212, 0.1211, 0.3515], ["Ti", 0.6245, 0.1876, 0.9116], ["N", 0.839, 0.858, 0.3514], ["Zn", 0.9527, 0.5479, 0.7358], ["O", 0.6012, 0.56, 0.1941], ["Zn", 0.8596, 0.1049, 0.8947], ["Zn", 0.5877, 0.1467, 0.2177], ["Zn", 0.2061, 0.4924, 0.2313]]}, "run_times": ["r²SCAN and HSE06 on the channel's crystal in our DFT code (8 atoms): 8 s on 16 vCPUs (Intel Xeon).", "melt, quench and vibrations of the glass with PET-MAD, 6 runs (125 atoms): 2,116 to 4,149 s each on 4 vCPUs (AMD EPYC).", "r²SCAN relaxation of the glass in our DFT code, 6 runs (125 atoms): 330 to 1,389 s each on 16 vCPUs (AMD EPYC, Intel Xeon).", "levels of the glass in our DFT code, once with HSE06 and twice with dielectric-dependent PBE0, 6 runs (125 atoms): 456 to 1,159 s each on 16 vCPUs (AMD EPYC, Intel Xeon).", "melt and quench of the insulator on the channel with PET-MAD, 10 runs (293 atoms): 778 to 2,453 s each on 16 vCPUs (AMD EPYC, Intel Xeon).", "r²SCAN relaxation of the stack in our DFT code, 10 runs (389 atoms): 245 to 793 s each on 16 vCPUs (AMD EPYC, Intel Xeon)."]}